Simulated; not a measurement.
{"defect": "Ga in place of Al", "place": "5.1 Å into the amorphous Al₂O₃ from interface 2, β-Ga₂O₃(-201) over amorphous Al₂O₃", "stack": "amorphous Al₂O₃ on β-Ga₂O₃(-201)", "series": ["Ga on the Al site of amorphous Al₂O₃ in a stack of amorphous Al₂O₃ on β-Ga₂O₃(-201), by its depth at interface 2, β-Ga₂O₃(-201) over amorphous Al₂O₃"], "model": "The clean cell has 270 atoms and is 10.6 × 10.6 Å in the plane. It repeats 14 Å of β-Ga₂O₃ and 11 Å of amorphous Al₂O₃, with no vacuum. The periodic stack has 14 Å of β-Ga₂O₃(-201), at its own lattice, and 11 Å of amorphous Al₂O₃, with two abrupt interfaces and no hydrogen. The glass was melted and quenched between the crystal's faces, with springs to keep the crystal whole, on the learned potential NEP89, and then annealed on the learned potential PET-MAD, while a restraint kept the layers from polarising along the normal. This one was chosen from 8 that r²SCAN relaxed, by their energies, gaps, built-in fields and odd coordinations. r²SCAN aged it by keeping whichever of 350 local disturbances lowered it, and relaxed its atoms and its period. It keeps a mean in-plane tension of 4 GPa, the interfaces' own included. It is one model of many possible local structures. The Al₂O₃ has partly ordered, following the crystal, with its O in five planes, so it is no true glass, though its band edges are taken as the glass's.", "method": "Plane-wave PAW DFT in our DFT code, with waves that fade out about a cutoff of 510 eV and end at 561, the one k-point (¼, ¼, ¼) and 0.01 eV of Gaussian smearing. The meta-GGA r²SCAN and the screened hybrid HSE06 each relaxed all the atoms, at a fixed lattice. The learned potential PET-MAD, which knows no charge, relaxed 40 starts near this site and proposed 9 forms. Rough neutral single points, and then the relaxed states' orbitals, suggested which charges could be stable with the Fermi level between about 0.5 and 5.8 eV on HSE06's scale below. No charge past ±4 was tried, nor past ±2 in a cell that differs from the clean one only by an O atom or an added H. r²SCAN relaxed the likeliest forms, and some that were built by rule, with the charge +2, +1, 0 or −1. In each charge that it held, it also relaxed any new form among the lowest two that another learned potential found from those forms and 32 or more distortions. That search had two rounds, whose starts and forms are counted together, repeats included. The second had more and other distortions, and handed up to twice as many forms to r²SCAN. HSE06 relaxed the lowest of them and further starts, with the charge 0 or −1. Each charge's lowest state was then solved again, in every functional, with a free spin and a search for lower electronic states. A charge counts only if it stays at the defect. Its periodic images are removed by this study's own solution of Komsa and Pasquarello's model, with a Gaussian charge and a fitted dipole between layers of calculated permittivity, lined up at the far atoms. As a check, HSE06 relaxed each state again in a cell of twice the area, without that search. A layer's band edges are calculated apart, in the same functional on a k-mesh, and lined up by the potential at its inner atoms. They are the bulk material's, and lack a thin layer's confinement, though a monolayer's are those of the lone sheet. A crystal's have r²SCAN's shift from spin–orbit coupling, which nothing else has, and a glass's lie in the tails of its bands. No energy has vibrations or temperature.", "known_errors": "Against 10 measured levels of dangling bonds at Si and SiC under SiO₂, HSE06 was 0.58 eV off on average (28% of the gap). That failed our check, as it did no better between like cases than predicting no change. On Si its +1/0 levels were on average 0.31 eV too low (28%), and its 0/−1 levels 0.13 eV too high (12%). On SiC those of a C adatom over a second-layer C, which may not be the measured centre, were 2.01 eV too high (62%). Against 46 measured levels of main-group defects in bulk crystals, placed in the middle of such stacks' channels, HSE06 gave a value for 43, and was 0.13 eV off on average (7% of the gap). That missed our marks, but beat predicting no change between like cases. Against 24 measured levels of transition metals placed likewise, HSE06 was 0.18 eV off on average (13% of the gap). That passed our check. Against 9 measured levels in insulators, which are less surely assigned, HSE06 gave a value for 7, and was 0.54 eV off on average (8% of the insulator's calculated gap), mostly too low. That missed our marks, but beat predicting no change between like cases. Against 36 measured valence offsets at insulators, HSE06 was 0.73 eV off on average (36% of their size), mostly too low. That missed our marks, but beat predicting no change between like cases. HSE06's isotropic hyperfine couplings were a median of 22% from 9 measured ones. That missed our marks, but beat predicting no change between like cases. This stack's HSE06 barrier for holes from β-Ga₂O₃ into amorphous Al₂O₃, as a mean over its interfaces, is 0.77 eV (14% of the latter layer's calculated gap) under the median of 3 laboratories' measurements, which span 0.8 eV. A 4×4 k-mesh moved r²SCAN's formation energies of seven defects by up to 0.03 eV (about 1%) in a stack on Si that is 12 Å wide, and a Si vacancy's by 0.18 eV (about 5%) in one of 11 Å. The search for forms had one round unless the method says two, and it can miss a lower one, above all in a glass. After one round, a harder search put some charge over 0.1 eV lower in r²SCAN in 18 of 70 random defects, by 0.55 eV on average (19% of those formation energies) and up to 1.3. After two, a third round did so in 8 of 50 others, by 0.47 eV on average (23% of those formation energies) and up to 1.0. A state with fewer than two unpaired electrons had our DFT code's light search for lower electronic states, and its standard one lowered none of 180 such states. In 139 defects, VASP's r²SCAN levels on the same structures differed by 0.02 eV on average (0.8% of the first layer's HSE06 gap).", "notes": ["None of the other charges that were tried gave HSE06 a deep level in that range. This cell can't show a shallow level.", "The defect may have further levels in its own layer's wider gap, since a charge whose orbital lies in the bands of β-Ga₂O₃ can't be kept on it here.", "In HSE06 the valence band of amorphous Al₂O₃ reaches into the gap of β-Ga₂O₃, to 0.71 eV, so a level or a Fermi level under that lies in that band."], "conventions": "Edges, levels and orbitals count from each functional's own valence edge of β-Ga₂O₃, where that layer comes nearest to the defect. A formation energy has the Fermi level there, and exchanges atoms with α-Ga and fcc Al. A solid element has its r²SCAN structure, a dense k-mesh, and no spin unless it's Cr, Mn, Fe, Co or Ni. A hybrid's energy for a metal is a doubtful zero, as the program often warned there of an unstable state, and its search lowered Co and Ni by 0.1 to 0.3 eV an atom. Atoms keep their numbers in the clean stack. The near atoms' places count from the defect's centre, with z across the layers. Each is at its periodic image nearest that, so a bond may cross the cell's edge. An IAO charge is an atom's charge in our DFT code's intrinsic atomic orbitals.", "the_site_in_the_clean_stack_in_HSE06": {"atoms": [{"atom": "Al164", "bonds_angstrom": ["O 1.803", "O 1.806", "O 1.887", "O 1.932", "O 1.961"], "iao_charge": 1.33}]}, "band_edges_eV": {"HSE06": {"β-Ga₂O₃": {"valence": 0.0, "conduction": 4.19}, "amorphous Al₂O₃": {"valence": 0.71, "conduction": 6.15}}, "HISS": {"β-Ga₂O₃": {"valence": 0.0, "conduction": 5.35}, "amorphous Al₂O₃": {"valence": 0.77, "conduction": 7.27}}, "TASK": {"β-Ga₂O₃": {"valence": 0.0, "conduction": 4.22}, "amorphous Al₂O₃": {"valence": 0.74, "conduction": 6.86}}, "r²SCAN": {"β-Ga₂O₃": {"valence": 0.0, "conduction": 3.02}, "amorphous Al₂O₃": {"valence": 0.69, "conduction": 5.06}}, "G₀W₀ from HSE06, in the bulk crystal, on HSE06's scale, with no like correction to the defect's levels": {"known_error": "G₀W₀'s edges aren't shown to be better than the hybrids'. It has no vertex terms or vibrations, its gap of Si is 1.41 eV, or 26% over the 1.12 measured at room temperature, and a start from r²SCAN made seven crystals' gaps 6 to 15% narrower.", "β-Ga₂O₃": {"valence": -1.09, "conduction": 4.38}}}, "lowest held charges as the Fermi level rises through the gap of β-Ga₂O₃": {"HSE06": ["0"], "HISS": ["0"], "TASK": ["0"], "r²SCAN": ["0"]}, "charge_states": [{"charge": "0", "formation_energy_eV": {"HSE06": 2.87, "HISS": 3.01, "r²SCAN": 2.96}, "in_HSE06": {"net_spin_moment_mu_B": 0, "atoms": [{"atom": "Ga271", "bonds_angstrom": {"O230": 1.857, "O257": 1.874, "O259": 1.955, "O249": 1.991, "O222": 2.031}, "iao_charge": 1.16}], "new_bonds_angstrom": {"O222–Ga271": 2.03, "O230–Ga271": 1.86, "O249–Ga271": 1.99, "O257–Ga271": 1.87, "O259–Ga271": 1.96}, "largest_move_of_a_host_atom_angstrom": {"within 5 Å": 0.08, "beyond": 0.03}, "included_correction_for_periodic_images_eV": 0.0, "near_atoms_angstrom": {"Ga271": [0.0, 0.0, 0.0], "O230": [1.45, -0.15, -1.15], "O257": [0.17, -0.58, 1.77], "O259": [0.62, 1.69, 0.75], "O249": [-0.9, -1.66, -0.62], "O222": [-1.8, 0.91, -0.27], "Al151": [0.37, 1.09, 2.53], "Al155": [-1.42, 2.07, -1.54], "O262": [-0.13, 1.47, -2.59], "Al162": [1.76, 1.36, -2.22], "Al167": [-1.16, -2.95, 0.53], "Al197": [-1.15, -1.93, -2.37], "Al187": [0.92, -2.0, 2.5], "Al175": [2.57, -1.56, -1.44], "Al168": [-0.21, 3.25, 1.09], "Al177": [-3.33, 1.02, 0.56], "O218": [-0.96, 2.35, 2.51]}}, "change of HSE06's formation energy in a cell of twice the area, eV": 0.0, "higher_forms_without_the_electronic_search": {"r²SCAN": [{"eV_higher": 1.1, "net_spin_moment_mu_B": 0, "new_bonds_angstrom": {"Al155–O230": 1.91, "Al165–O262": 1.87, "Al175–O211": 1.87, "O222–Ga271": 1.88, "O230–Ga271": 1.93, "O249–Ga271": 1.99, "O257–Ga271": 1.94, "O259–Ga271": 1.96}, "broken_bonds_angstrom": {"Al162–O262": 3.3, "Al175–O230": 3.87, "Al181–O211": 2.74}}]}}], "to_add_to_HSE06's_formation_energies_eV": {"with Ga from β-Ga₂O₃ that is in equilibrium with the element O": 4.9, "with Al from amorphous Al₂O₃ that is in equilibrium with the element O": -7.49}, "charges_tried_and_not_held": {"HSE06": {"−1": "an electron lay in the stack's own empty states, wholly or in part"}, "r²SCAN": {"+2": "a hole lay in the stack's own filled states, wholly or in part", "+1": "the charge or a change of bonds went elsewhere in the stack", "−1": "an electron lay in the stack's own empty states, wholly or in part"}}, "agreement_of_the_functionals": {"formation_energies_of_one_sign": "1 of 1"}, "run_times": ["r²SCAN relaxation in our DFT code (270 atoms): 60 s on 16 vCPUs (AMD EPYC).", "search of the defect's forms with the learned potential PET-MAD, 2 runs (270 atoms): 165 to 202 s each on 16 vCPUs (AMD EPYC, Intel Xeon).", "r²SCAN single point with a search for lower states in our DFT code (270 atoms): 108 s on 16 vCPUs (AMD EPYC).", "r²SCAN rough single points on the proposed forms in our DFT code, 3 runs (270 atoms): 48 to 161 s each on 16 vCPUs (AMD EPYC 9755, Intel Xeon 6975P-C).", "r²SCAN relaxation in our DFT code, 8 runs (270 atoms): 10 to 23 s each on one H100.", "relaxations with a learned potential, and not DFT, 2 runs (270 atoms): 8 to 9 s each on one shared H100.", "r²SCAN single point with a search for lower states in our DFT code (270 atoms): 15 s on one H100.", "HSE06 relaxation in our DFT code (270 atoms): 278 s on 16 vCPUs (AMD EPYC).", "HSE06 single point with a search for lower states in our DFT code (270 atoms): 558 s on 32 vCPUs (AMD EPYC).", "HSE06 relaxation in our DFT code, 4 runs (270 to 540 atoms): 14 to 31 s each on one H100.", "HSE06 single point with a search for lower states in our DFT code (270 atoms): 38 s on one H100.", "HISS single point with a search for lower states in our DFT code (270 atoms): 70 s on one H100.", "HISS single point with a search for lower states in our DFT code (270 atoms): 734 s on 32 vCPUs (AMD EPYC).", "TASK single point with a search for lower states in our DFT code (270 atoms): 16 s on one H100.", "TASK single point with a search for lower states in our DFT code (270 atoms): 107 s on 16 vCPUs (AMD EPYC)."]}